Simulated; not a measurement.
{"formula": "Li7N2Cl", "space_group": "R-3m", "property": "Bader charges", "method": {"name": "r²SCAN, with Bader's analysis of the density", "program": "our DFT code", "known_error": "In our tests on over 100 crystals, our DFT code's and VASP's mean charges of an element differed by 0.01 e in the median, and by about 0.3 e at most, in perchlorates, where our DFT code's match a calculation with all the electrons."}, "notes": ["A Bader charge is not an oxidation state: in a salt it's usually smaller, and in an alloy it also counts how the atoms share the space.", "Our own script averages the atoms' charges, and gives any maximum of the density on a bond between two like atoms of a non-metal or metalloid to those atoms.", "The remaining notes are on the crystal's structure and ground state.", "The gap in r²SCAN is typically 20 to 30% too narrow, by our tests."], "values": {"mean_charges_e": {"Li": 0.86, "N": -2.51, "Cl": -0.97}, "mean_basin_volumes_Å3": {"Li": 3.5, "N": 30.7, "Cl": 32.3}}, "structure": {"cell": {"a": 3.615, "c": 31.325}, "sites": [["Li", "3a", 0, 0, 0], ["Li", "6c", 0, 0, 0.1224], ["Li", "6c", 0, 0, 0.2778], ["Li", "6c", 0, 0, 0.4], ["N", "6c", 0, 0, 0.0615], ["Cl", "3b", 0, 0, 0.5]], "relaxed_in": "r²SCAN", "starting_structure": "a calculated one from the Alexandria database"}, "ground_state": {"method": "r²SCAN", "program": "our DFT code", "energy_above_hull_meV_per_atom": 1, "magnetic_order": "none"}, "run_times": {"this_property": ["Our DFT code, r²SCAN single point with Bader charges (10 atoms, 432 k-points): 8 s on 4 vCPUs (Intel Xeon)."]}}